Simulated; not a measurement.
{"formula": "HfAu2Zn", "space_group": "P4/mmm", "property": "electric field gradients and quadrupole couplings", "method": {"name": "r²SCAN", "program": "dft", "known_error": "These runs use the DFT code's usual PAW data, as the ground state did."}, "notes": ["The gradients are for atoms at rest. Vzz is the tensor's principal value of largest size. A coupling is the size of eQVzz/h, for the isotope's tabulated quadrupole moment Q (Stone, IAEA, INDC(NDS)-0833, 2021).", "Spin–orbit coupling is left out, which can move the gradients at and beside Hf and Au. In our tests it moved some heavy elements' by next to nothing, and Bi's in Bi₂Se₃ by over half.", "The gradients are those of the magnetic state, whose order, uneven filling of the orbitals or slight distortion can give a site a gradient or an asymmetry that the structure's symmetry forbids. Where it makes a site's atoms differ, the largest is given. An NQR line leaves out the hyperfine field of that order, which would split it.", "The remaining notes are on the crystal's structure and ground state.", "r²SCAN can give a metal moments that are too large, or that the real one lacks, and can choose the wrong order."], "caution": "Some of these results are doubtful; see the notes after them.", "values": {"sites": {"Hf": {"Vzz_1e21_V_per_m2": 5.33, "asymmetry": 0.0, "isotope": "177Hf", "quadrupole_coupling_size_MHz": 434, "highest_NQR_line_MHz": 93.0}, "Au": {"Vzz_1e21_V_per_m2": -8.45, "asymmetry": 0.0, "Vzz_axis": "along c", "isotope": "197Au", "quadrupole_coupling_size_MHz": 112, "highest_NQR_line_MHz": 55.9}, "Zn": {"Vzz_1e21_V_per_m2": 0.22, "asymmetry": 0.0, "isotope": "67Zn", "quadrupole_coupling_size_MHz": 0.637, "highest_NQR_line_MHz": 0.191}}}, "structure": {"cell": {"a": 3.161, "c": 6.963}, "sites": [["Hf", "1a", 0, 0, 0], ["Au", "2h", 0.5, 0.5, 0.2715], ["Zn", "1b", 0, 0, 0.5]], "relaxed_in": "r²SCAN", "starting_structure": "a calculated one from the Open Quantum Materials Database"}, "ground_state": {"method": "r²SCAN", "program": "dft", "energy_above_hull_meV_per_atom": 70, "magnetic_order": "ferromagnetic", "kind_of_order_is_decided_in_this_method": false}, "notes_on_the_results": {"notes": ["By Löwdin's projections in the DFT code, Au's d orbitals hold 9.64 electrons, and dxy + dx²−y² − (dxz + dyz)/2 − dz² is +0.03, with z along the axis of Vzz. These counts move charge from anions to cations, so they compare only between sites with like neighbours, and to about 0.03 electron. A positive imbalance makes Vzz more positive, but uneven p orbitals, which aren't counted, often outweigh it.", "The gradient at Au is less sure than the known error says. Those of linear gold(I) were 11 to 38% too small, and those of square-planar gold(III) up to 1.9 mm/s off, most of all where the measured one is near zero.", "At Hf and Zn, a coarser mesh of k-points may change the gradient by up to a quarter, or by 0.04 × 10²¹ V/m² where it is small.", "The remaining notes are on the crystal's structure and ground state.", "Another structure of this formula, one from the Materials Project in space group Fm-3m, lies 60 meV per atom below the crystal.", "The magnetic order is undecided, since the lowest states are too close to rank with confidence."]}, "run_times": {"this_property": ["r²SCAN single point with electric field gradients (4 atoms, 13,750 k-points, spin-polarised): 49 s on 16 vCPUs (Intel Xeon).", "r²SCAN single point with electric field gradients on a coarser k-mesh as a check (4 atoms, 5,408 k-points, spin-polarised): 3.9 min on 4 vCPUs (Intel Xeon).", "r²SCAN single point, 2 runs (4 atoms, 3,072 k-points, spin-polarised): 2.6 to 3.5 min each on 4 vCPUs (Intel Xeon).", "Together these used 53 vCPU-minutes."]}}